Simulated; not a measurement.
{"formula": "Sc2Mg5In", "space_group": "Amm2", "property": "optical response and colour of a metal", "method": {"name": "r²SCAN", "program": "dft", "known_error": "In our tests on 21 metals, its reflectance near 633 nm missed the measured one by 4 percentage points in the median, but by 19 to 28 in copper, TiN and AuAl₂, and in an earlier test by 38 in VN."}, "notes": ["The spectrum is that of independent particles, without local fields or spin–orbit coupling. The free electrons' damping isn't calculated, but taken as 0.1 eV. The transitions between bands are smeared by 0.1 eV, and their lifetimes, which would smooth peaks and dips, are left out.", "A reflectance is a flat surface's at normal incidence, and the colour is that of its mirror reflection in daylight. They and ε are means over polarisations. The film is free-standing and has that mean ε, and the sunlight is AM1.5G. The sphere is far smaller than the wavelength, and a value for a range is a mean over photon energy.", "The lowest plasmon is taken as the first energy at which ε₁ rises through zero with an ε₂ under 2, or under 5 if that zero is sharp. The strongest peak of energy loss can lie far higher. Over 8 eV ε₁ often grazes zero, so the plasmon can be many eV wide, and another zero could have counted. Its energy hasn't been tested against measurement."], "structure": {"cell": {"a": 5.04, "b": 6.276, "c": 11.298}, "sites": [["Sc", "2a", 0, 0, 0], ["Sc", "2b", 0.5, 0, 0.3488], ["Mg", "2a", 0, 0, 0.5087], ["Mg", "4d", 0, 0.2455, 0.253], ["Mg", "4e", 0.5, 0.2497, 0.5967], ["In", "2b", 0.5, 0, 0.847]], "relaxed_in": "r²SCAN", "starting_structure": "a calculated one from the Open Quantum Materials Database"}, "values": {"unscreened_plasma_energy_of_free_electrons_eV": 3.6, "least_unscreened_plasma_energy_over_polarisations_eV": 3.46, "polarisation_of_plasmon_and_onset": "none, as they are those of the mean ε", "lowest_plasmon_eV": 11.88, "interband_onset_eV": null, "reflectance_percent": {"450 nm": 53, "550 nm": 59, "633 nm": 61, "650 nm": 61}, "permittivity_at_633_nm": {"ε1": -7.2, "ε2": 20}, "interband_ε2": {"0.5 eV": 67, "0.75 eV": 45, "1 eV": 34, "1.25 eV": 32, "1.5 eV": 28, "2 eV": 19, "3 eV": 11, "5 eV": 4.9}, "plasmonic_quality_−ε1/ε2_at_633_nm": 0.37, "colour_CIELAB": {"L*": 81, "a*": 1, "b*": 5, "C*": 6}, "sunlight_absorbed_by_an_opaque_piece_percent": 38, "daylight_through_a_10_nm_film_percent": 27, "width_of_hyperbolic_range_eV": 0.0, "absorption_of_a_small_sphere_in_water_um2_per_um3": {"400 to 700 nm": 19, "700 to 1350 nm": 4.8}, "mean_interband_ε2_from_800_to_2500_nm": 38}, "ground_state": {"method": "r²SCAN", "program": "dft", "energy_above_hull_meV_per_atom": 24, "magnetic_order": "none"}, "notes_on_the_results": {"notes": ["The free electrons' plasma energy is 3.60 eV (3.6 along a, 3.7 along b and 3.5 along c). With the transitions between bands, the lowest plasmon lies at 11.88 eV, where the mean ε₁ rises through zero and ε₂, with the free electrons' part, is 0.13.", "The mean ε₂ of the transitions between bands is already over 1 at 0.3 eV, the lowest energy that is looked at, so no onset is given. A clear window, in which it stays under 1 just above the plasmon, is looked for only where the plasmon lies under 5 eV.", "At 633 nm, depending on the polarisation, it reflects 65% along a, 57% along b and 61% along c, a contrast of 8 points.", "The absorption of a small sphere of it in water has no strong, clear peak between 0.5 and 5 eV, but rises to 78 μm² per μm³ by 5 eV. The sphere's plasmon needs ε₁ near −3.5 and a small ε₂.", "From 0.95 eV to 1.22 eV, ε₁ is negative for one polarisation and positive for another. But to count as hyperbolic it has to be larger in size than ε₂ in both, and no such range is 0.05 eV wide. Within that stretch it comes nearest at 1.00 eV, where ε is 1.2 + 37i along a, −19 + 33i along b and −0.93 + 36i along c."]}, "run_times": {"this_property": ["r²SCAN single point with independent-particle optics (8 atoms, 320 k-points, 160-point k-mesh for the optics, 106 bands, k·p interpolation between the k-points): 70 s on 4 vCPUs (AMD EPYC)."]}}